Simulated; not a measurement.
{"formula": "Y3Ga5O12", "space_group": "Ia-3d", "property": "sound speeds, the Debye temperature, and rough estimates of the thermal conductivity", "method": {"name": "Christoffel's equation for sound, starting from the crystal as relaxed in optB86b-vdW", "program": "VASP 6.6.1", "run_in": "optB86b-vdW", "by_quantity": ["Debye temperature, longitudinal speed of sound, transverse speed of sound: optB86b-vdW, from the elastic constants"], "in_general": "The elastic constants, from strained cells in the ground state's own method, give the speeds and the Debye temperature. Cahill's model gives the conductivity of a glass, and Slack's formula a rough one for the crystal, with no scattering calculated and the anharmonicity guessed from Poisson's ratio. In our test on 51 measured crystals, with r²SCAN's elastic constants, Slack's was typically off by a factor of 2.6, either way. The ground state's own program gives the stresses. Our own scripts fit the elastic constants to them, and apply the published formulas."}, "structure": {"cell": {"a": 12.334}, "sites": [["Y", "24c", 0.125, 0, 0.25], ["Ga", "16a", 0, 0, 0], ["Ga", "24d", 0.375, 0, 0.25], ["O", "96h", 0.027, 0.0565, 0.6502]], "relaxed_in": "optB86b-vdW", "starting_structure": "a measured one from the Crystallography Open Database"}, "values": {"longitudinal_sound_speed_of_a_polycrystal_in_km/s": 6.95, "shear_sound_speed_of_a_polycrystal_in_km/s": 3.82, "Debye_mean_of_the_sound_speeds_in_km/s": 4.25, "highest_sound_speed_in_any_direction_in_km/s": 7.01, "lowest_sound_speed_in_any_direction_in_km/s": 3.68, "acoustic_impedance_of_a_polycrystal_in_MRayl": 39.7, "Debye_temperature_from_the_elastic_constants_in_K": 557, "least_lattice_thermal_conductivity_at_300_K_by_Cahill's_model_in_W/(m_K)": 1.27, "lattice_thermal_conductivity_at_300_K_by_Slack's_formula_in_W/(m_K)": 3.2}, "notes_on_the_results": {"notes": ["Sound, from the elastic constants by VASP's optB86b-vdW: in a polycrystal 6.95 km/s lengthwise and 3.82 in shear, from a bulk modulus of 165 GPa, a shear modulus of 83.2 GPa and a density of 5.72 g/cm³. Its acoustic impedance is 39.7 MRayl.", "The three waves' speeds in km/s are 6.85, 3.91 and 3.91 along a. Over all directions they range from 3.68 to 7.01.", "Debye temperature: 557 K, from a mean speed of 4.25 km/s, which is over the single crystal's directions and weights the slowest waves most.", "Cahill's model gives 1.27 W/(m K) at 300 K for the conductivity that its lattice would have as a glass, which is roughly the least that it could have.", "Slack's formula gives 3.2 W/(m K) at 300 K, for 80 atoms in the primitive cell and a Grüneisen parameter of 1.68, which is only guessed from Poisson's ratio, 0.28. No scattering of phonons was calculated."]}, "run_times": {"this_calculation": ["The learned potential PET-OMat, finite-difference Hessian to precondition DFT's relaxation, 2 runs (80 atoms): 22 to 23 s each on 4 vCPUs (AMD EPYC).", "VASP, optB86b-vdW relaxation in a fixed cell for the elastic constants, 2 runs (80 atoms, 3×3×3 k-mesh, 8 steps): 1.9 to 2.1 h each on 32 vCPUs.", "Together these used 130 vCPU-hours."]}}